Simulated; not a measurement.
{"formula": "La2NiBi", "space_group": "Pnma", "property": "surface energy and work function", "of": {"face": "(1 0 1)", "termination": "Bi, with La at 1.11 Å beneath it as cut"}, "method": {"name": "r²SCAN+rVV10 on a slab", "program": "dft", "known_error": "In our r²SCAN tests on four faces of Fe and Ni, work functions were 0.25 to 1.0 eV too low, and Fe's mean surface energy matched measurement; other magnets' are untested."}, "notes": ["The slab was started in the crystal's magnetic order, and no other was tried at the face.", "The surface stress is rough: in our test on one face of a metal, it went from 0.8 to 1.9 N/m with the mesh and the thickness.", "The cut parts a slightly buckled plane of atoms, and a face that ends in the whole plane can have very different values.", "The cut breaks 14.9 La–Bi (3.37 to 3.60 Å) bonds per nm², for the two new faces together.", "The slab is bare and stoichiometric. A learned potential (PET-OMat) chose its cut and starting positions, from which r²SCAN+rVV10 relaxed it. A reconstruction may have been missed, and no other thickness was tried.", "The values leave out spin–orbit coupling."], "caution": "Some of these results are doubtful; see the notes after them.", "structure": {"cell": {"a": 8.366, "b": 4.616, "c": 11.891}, "sites": [["La", "4c", 0.0392, 0.25, 0.1973], ["La", "4c", 0.2757, 0.25, 0.9494], ["Ni", "4c", 0.4445, 0.25, 0.5168], ["Bi", "4c", 0.1674, 0.25, 0.6565]], "relaxed_in": "r²SCAN+rVV10", "starting_structure": "a calculated one from the Open Quantum Materials Database", "slab": {"atoms": 32, "thickness_A": 13.7, "surface_cell": {"a": 4.62, "b": 14.54, "gamma": 90.0}}}, "values": {"surface_energy_J_per_m2": 0.93, "work_function_eV": 3.53, "tensile_surface_stress_averaged_over_directions_N_per_m": 0.7, "outer_atoms_move_out_from_slab_middle_A": {"Bi": -0.12}}, "ground_state": {"method": "r²SCAN+rVV10", "program": "dft", "energy_above_hull_meV_per_atom": 0, "magnetic_order": "antiferromagnetic"}, "notes_on_the_results": {"notes": ["The final run, on a finer mesh than the relaxation's, leaves forces of up to 0.10 eV/Å, so the moves are rough.", "The remaining notes are on the crystal's structure and ground state.", "Only some starts reach its moments, and DFT often gives such a metal moments that the real one lacks, so this one's may not be real."]}, "run_times": {"this_property": ["The learned potential PET-OMat, first guess at the structure, which DFT may not use (16 atoms): 12 s on 4 vCPUs (AMD EPYC).", "The learned potential PET-OMat, screening and relaxations of candidate slabs, 3 runs (at most 96 atoms): from 31 s (1 face) to 4.1 min (15 faces) on 16 vCPUs, summing to 5.3 min.", "r²SCAN+rVV10 relaxation in a fixed cell, 4 runs (spin-polarised, cell with vacuum): from 5.8 min (32 atoms, 32 k-points, 6 steps) to 7.7 min (16 atoms, 40 k-points, 7 steps) on 16 vCPUs (AMD EPYC), summing to 27 min.", "r²SCAN+rVV10 single point, 7 runs (spin-polarised): from 2.8 min (16 atoms, 480 k-points) to 12 min (32 atoms, 48 k-points, cell with vacuum) on 16 vCPUs (AMD EPYC), summing to 37 min.", "Together these used 18 vCPU-hours.", "These runs were for 4 cuts of its faces together."]}}